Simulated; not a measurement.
{"series": "added F, on bare Ru(10-10)", "what_changes": "the coverage", "about": "These values are gathered from the members' own records, and the series may have further members that aren't given here. A pair of members is compared in the methods that have both. The methods disagree on it if two put it in opposite orders, each by more than any stated margin, and it's otherwise too close to tell if one is within that margin. Signs are counted likewise. A percentage is null where the mean size is within the margin. Agreement between methods doesn't show that they're right.", "quantities": [{"quantity": "the mean energy of 1/2 F₂(g) → F(surface), in eV", "methods_and_checks": ["r²SCAN+rVV10, on the lowest structures that a search on learned potentials and DFT's relaxations found. A mean or a change counts from the starting surface. RPBE and rev-vdW-DF2 are single points on the r²SCAN+rVV10 structures and lattice, and of those only rev-vdW-DF2 has dispersion. The cell keeps the untreated lattice, so a modified layer can be strained. Energies have no zero-point, thermal or spin–orbit terms, and none is a barrier. Against measurements, r²SCAN+rVV10 overbound atoms on metals by a mean 12% of their bonds (28% for halogens), where RPBE erred by 5%, and its shifts of levels were off by 38%. Both missed our marks."], "members": [{"member": "1.1 per nm², or 1/8 for each (1×1) cell of the unreconstructed face", "note": "The added atoms lie on the surface, and break none of its back bonds. Its own record lists a doubt.", "r²SCAN+rVV10": -3.56, "RPBE": -3.07, "rev-vdW-DF2": -3.36}, {"member": "2.2 per nm², or 1/4 for each (1×1) cell of the unreconstructed face", "note": "The added atoms lie on the surface, and break none of its back bonds. Its own record lists a doubt.", "r²SCAN+rVV10": -3.57, "RPBE": -3.08, "rev-vdW-DF2": -3.36}, {"member": "4.4 per nm², or 1/2 for each (1×1) cell of the unreconstructed face", "note": "The added atoms lie on the surface, and break none of its back bonds. Its own record lists a doubt.", "r²SCAN+rVV10": -3.57, "RPBE": -3.06, "rev-vdW-DF2": -3.36}, {"member": "6.5 per nm², or 3/4 for each (1×1) cell of the unreconstructed face", "note": "The added atoms lie on the surface, and break none of its back bonds. Its own record lists a doubt.", "r²SCAN+rVV10": -3.47, "RPBE": -2.92, "rev-vdW-DF2": -3.23}, {"member": "8.7 per nm², or 1 for each (1×1) cell of the unreconstructed face", "note": "The added atoms lie on the surface, and break none of its back bonds. Its own record lists a doubt.", "r²SCAN+rVV10": -3.39, "RPBE": -2.81, "rev-vdW-DF2": -3.14}, {"member": "13.1 per nm², or 3/2 for each (1×1) cell of the unreconstructed face", "note": "The added atoms lie on the surface, and break none of its back bonds. Its own record lists a doubt.", "r²SCAN+rVV10": -3.25, "RPBE": -2.59, "rev-vdW-DF2": -2.99}, {"member": "17.4 per nm², or 2 for each (1×1) cell of the unreconstructed face", "note": "Back bonds broken in the cell: 8. Added atoms that lie beneath a neighbour: 3. Atoms other than H, N, O, S and halogens that lie over 1.2 Å from the starting places that they best match: 1 Ru (up to 5.9 Å; 1 lifted by over 1.5 Å, and at most 3.1). Its own record lists a doubt.", "r²SCAN+rVV10": -3.01, "RPBE": -2.42, "rev-vdW-DF2": -2.75}, {"member": "26.2 per nm², or 3 for each (1×1) cell of the unreconstructed face", "note": "Back bonds broken in the cell: 25. Added atoms that lie beneath a neighbour: 8. Atoms other than H, N, O, S and halogens that lie over 1.2 Å from the starting places that they best match: 4 Ru (up to 5.6 Å; 4 lifted by over 1.5 Å, and at most 4.0). Its own record lists a doubt.", "r²SCAN+rVV10": -2.7, "RPBE": -2.13, "rev-vdW-DF2": -2.42}], "agreement": {"margin": 0.03, "all methods": {"on_each_member's_sign": {"agree": 8, "disagree": 0}, "on_each_pair's_order": {"agree": 25, "disagree": 0, "too_close_to_tell": 3}}, "RPBE against r²SCAN+rVV10": {"on_each_member's_sign": {"agree": 8, "disagree": 0}, "on_each_pair's_order": {"agree": 25, "disagree": 0, "too_close_to_tell": 3}, "mean_difference": 0.555, "mean_absolute_difference_as_percent_of_the_mean_size": 16.7, "mean_absolute_difference_in_changes_between_members_as_percent_of_their_mean_size": 19.4}, "rev-vdW-DF2 against r²SCAN+rVV10": {"on_each_member's_sign": {"agree": 8, "disagree": 0}, "on_each_pair's_order": {"agree": 25, "disagree": 0, "too_close_to_tell": 3}, "mean_difference": 0.239, "mean_absolute_difference_as_percent_of_the_mean_size": 7.2, "mean_absolute_difference_in_changes_between_members_as_percent_of_their_mean_size": 9.8}}}, {"quantity": "the change of the work function, in eV", "methods_and_checks": [{"for": ["1.1 per nm², or 1/8 for each (1×1) cell of the unreconstructed face", "2.2 per nm², or 1/4 for each (1×1) cell of the unreconstructed face", "4.4 per nm², or 1/2 for each (1×1) cell of the unreconstructed face", "6.5 per nm², or 3/4 for each (1×1) cell of the unreconstructed face", "8.7 per nm², or 1 for each (1×1) cell of the unreconstructed face", "13.1 per nm², or 3/2 for each (1×1) cell of the unreconstructed face"], "about": "r²SCAN+rVV10, on the lowest structures that a search on learned potentials and DFT's relaxations found. A mean or a change counts from the starting surface. RPBE and rev-vdW-DF2 are single points on the r²SCAN+rVV10 structures and lattice, and of those only rev-vdW-DF2 has dispersion. The cell keeps the untreated lattice, so a modified layer can be strained. Energies have no zero-point, thermal or spin–orbit terms, and none is a barrier. Against measurements, r²SCAN+rVV10 overbound atoms on metals by a mean 12% of their bonds (28% for halogens), where RPBE erred by 5%, and its shifts of levels were off by 38%. Both missed our marks."}, {"for": ["17.4 per nm², or 2 for each (1×1) cell of the unreconstructed face", "26.2 per nm², or 3 for each (1×1) cell of the unreconstructed face"], "about": "r²SCAN+rVV10, on the lowest structures that a search on learned potentials and DFT's relaxations found. A mean or a change counts from the starting surface. RPBE and rev-vdW-DF2 are single points on the r²SCAN+rVV10 structures and lattice, and of those only rev-vdW-DF2 has dispersion. The cell keeps the untreated lattice, so a modified layer can be strained. Energies have no zero-point, thermal or spin–orbit terms, and none is a barrier. Against measurements, r²SCAN+rVV10 overbound atoms on metals by a mean 12% of their bonds (28% for halogens), where RPBE erred by 5%, and its shifts of levels were off by 38%. Both missed our marks. A rebuilt layer's shift of levels depends on the structure that its search ended in, which all the methods share. In 76 such layers a second search moved it by a mean 22% (0.24 eV) in r²SCAN+rVV10, and by up to 2 eV, with a change of sign. It moved 78 plain overlayers' shifts by a mean 4%, and seven of those by 0.05 to 0.5 eV."}], "members": [{"member": "1.1 per nm², or 1/8 for each (1×1) cell of the unreconstructed face", "note": "Its own record lists a doubt.", "r²SCAN+rVV10": 0.3, "RPBE": 0.31, "rev-vdW-DF2": 0.3}, {"member": "2.2 per nm², or 1/4 for each (1×1) cell of the unreconstructed face", "note": "Its own record lists a doubt.", "r²SCAN+rVV10": 0.6, "RPBE": 0.61, "rev-vdW-DF2": 0.59}, {"member": "4.4 per nm², or 1/2 for each (1×1) cell of the unreconstructed face", "note": "Its own record lists a doubt.", "r²SCAN+rVV10": 1.21, "RPBE": 1.18, "rev-vdW-DF2": 1.13}, {"member": "6.5 per nm², or 3/4 for each (1×1) cell of the unreconstructed face", "note": "Its own record lists a doubt.", "r²SCAN+rVV10": 1.6, "RPBE": 1.55, "rev-vdW-DF2": 1.49}, {"member": "8.7 per nm², or 1 for each (1×1) cell of the unreconstructed face", "note": "Its own record lists a doubt.", "r²SCAN+rVV10": 1.72, "RPBE": 1.66, "rev-vdW-DF2": 1.59}, {"member": "13.1 per nm², or 3/2 for each (1×1) cell of the unreconstructed face", "note": "Its own record lists a doubt.", "r²SCAN+rVV10": 2.03, "RPBE": 1.9, "rev-vdW-DF2": 1.84}, {"member": "17.4 per nm², or 2 for each (1×1) cell of the unreconstructed face", "note": "Its own record lists a doubt.", "r²SCAN+rVV10": 2.55, "RPBE": 2.54, "rev-vdW-DF2": 2.46}, {"member": "26.2 per nm², or 3 for each (1×1) cell of the unreconstructed face", "note": "Its own record lists a doubt.", "r²SCAN+rVV10": 2.31, "RPBE": 2.29, "rev-vdW-DF2": 2.2}], "agreement": {"margin": 0.03, "all methods": {"on_each_member's_sign": {"agree": 8, "disagree": 0}, "on_each_pair's_order": {"agree": 28, "disagree": 0}}, "RPBE against r²SCAN+rVV10": {"on_each_member's_sign": {"agree": 8, "disagree": 0}, "on_each_pair's_order": {"agree": 28, "disagree": 0}, "mean_difference": -0.035, "mean_absolute_difference_as_percent_of_the_mean_size": 2.6, "mean_absolute_difference_in_changes_between_members_as_percent_of_their_mean_size": 5.4}, "rev-vdW-DF2 against r²SCAN+rVV10": {"on_each_member's_sign": {"agree": 8, "disagree": 0}, "on_each_pair's_order": {"agree": 28, "disagree": 0}, "mean_difference": -0.09, "mean_absolute_difference_as_percent_of_the_mean_size": 5.8, "mean_absolute_difference_in_changes_between_members_as_percent_of_their_mean_size": 7.6}}}, {"quantity": "the energy to take off Ru(g), in eV", "methods_and_checks": ["r²SCAN+rVV10. Each value is one local removal from the lowest structure that a search found, with ligands from within 5 Å. What stays behind was only relaxed, so a value is an upper bound, and can jump by several eV between members with the atom that was within reach and how well its hole heals. All the methods share those structures, so their agreement doesn't make such a jump a trend in etching. None has been checked against a measurement. RPBE and rev-vdW-DF2 are single points on the r²SCAN+rVV10 structures and lattice, and of those only rev-vdW-DF2 has dispersion. The cell keeps the untreated lattice, so a modified layer can be strained. Energies have no zero-point, thermal or spin–orbit terms, and none is a barrier."], "members": [{"member": "1.1 per nm², or 1/8 for each (1×1) cell of the unreconstructed face", "note": "Bonds cut: 8 Ru–Ru and 1 Ru–F. Its own record lists a doubt.", "r²SCAN+rVV10": 7.91, "RPBE": 6.78, "rev-vdW-DF2": 8.19}, {"member": "2.2 per nm², or 1/4 for each (1×1) cell of the unreconstructed face", "note": "Bonds cut: 8 Ru–Ru and 1 Ru–F. Its own record lists a doubt.", "r²SCAN+rVV10": 7.9, "RPBE": 6.8, "rev-vdW-DF2": 8.2}, {"member": "4.4 per nm², or 1/2 for each (1×1) cell of the unreconstructed face", "note": "Bonds cut: 8 Ru–Ru and 1 Ru–F. Its own record lists a doubt.", "r²SCAN+rVV10": 7.84, "RPBE": 6.72, "rev-vdW-DF2": 8.13}, {"member": "6.5 per nm², or 3/4 for each (1×1) cell of the unreconstructed face", "note": "Bonds cut: 8 Ru–Ru and 2 Ru–F. Its own record lists a doubt.", "r²SCAN+rVV10": 7.54, "RPBE": 6.43, "rev-vdW-DF2": 7.79}, {"member": "8.7 per nm², or 1 for each (1×1) cell of the unreconstructed face", "note": "Bonds cut: 8 Ru–Ru and 2 Ru–F. Its own record lists a doubt.", "r²SCAN+rVV10": 7.26, "RPBE": 6.29, "rev-vdW-DF2": 7.56}, {"member": "13.1 per nm², or 3/2 for each (1×1) cell of the unreconstructed face", "note": "Bonds cut: 8 Ru–Ru and 2 Ru–F. Its own record lists a doubt.", "r²SCAN+rVV10": 6.44, "RPBE": 5.34, "rev-vdW-DF2": 6.79}], "agreement": {"margin": 0.03, "all methods": {"on_each_member's_sign": {"agree": 6, "disagree": 0}, "on_each_pair's_order": {"agree": 14, "disagree": 0, "too_close_to_tell": 1}}, "RPBE against r²SCAN+rVV10": {"on_each_member's_sign": {"agree": 6, "disagree": 0}, "on_each_pair's_order": {"agree": 14, "disagree": 0, "too_close_to_tell": 1}, "mean_difference": -1.09, "mean_absolute_difference_as_percent_of_the_mean_size": 14.5, "mean_absolute_difference_in_changes_between_members_as_percent_of_their_mean_size": 9.1}, "rev-vdW-DF2 against r²SCAN+rVV10": {"on_each_member's_sign": {"agree": 6, "disagree": 0}, "on_each_pair's_order": {"agree": 14, "disagree": 0, "too_close_to_tell": 1}, "mean_difference": 0.295, "mean_absolute_difference_as_percent_of_the_mean_size": 3.9, "mean_absolute_difference_in_changes_between_members_as_percent_of_their_mean_size": 6.0}}}, {"quantity": "the energy to take off RuF₄(g), in eV", "methods_and_checks": ["r²SCAN+rVV10. Each value is one local removal from the lowest structure that a search found, with ligands from within 5 Å. What stays behind was only relaxed, so a value is an upper bound, and can jump by several eV between members with the atom that was within reach and how well its hole heals. All the methods share those structures, so their agreement doesn't make such a jump a trend in etching. None has been checked against a measurement. RPBE and rev-vdW-DF2 are single points on the r²SCAN+rVV10 structures and lattice, and of those only rev-vdW-DF2 has dispersion. The cell keeps the untreated lattice, so a modified layer can be strained. Energies have no zero-point, thermal or spin–orbit terms, and none is a barrier."], "members": [{"member": "6.5 per nm², or 3/4 for each (1×1) cell of the unreconstructed face", "note": "Bonds cut: 8 Ru–Ru and 6 Ru–F. It had 2 of its 4 ligands, and took 2 from other atoms. Its own record lists a doubt.", "r²SCAN+rVV10": 7.15, "RPBE": 5.07, "rev-vdW-DF2": 6.9}, {"member": "8.7 per nm², or 1 for each (1×1) cell of the unreconstructed face", "note": "Bonds cut: 8 Ru–Ru and 6 Ru–F. It had 2 of its 4 ligands, and took 2 from other atoms. With the rest in its lowest known form it would be 6.38 eV in r²SCAN+rVV10, by a run with a doubt. Its own record lists a doubt.", "r²SCAN+rVV10": 7.08, "RPBE": 4.89, "rev-vdW-DF2": 6.78}, {"member": "13.1 per nm², or 3/2 for each (1×1) cell of the unreconstructed face", "note": "Bonds cut: 8 Ru–Ru and 9 Ru–F. It had 3 of its 4 ligands, but by the net change it left 1 of those behind, and took 2 from other atoms. With the rest in its lowest known form it would be 4.80 eV in r²SCAN+rVV10, by a run with a doubt. Its own record lists a doubt.", "r²SCAN+rVV10": 5.21, "RPBE": 2.44, "rev-vdW-DF2": 4.89}, {"member": "17.4 per nm², or 2 for each (1×1) cell of the unreconstructed face", "note": "Bonds cut: 3 Ru–F. It had 4 of its 4 ligands already. Its own record lists a doubt.", "r²SCAN+rVV10": 1.23, "RPBE": -0.21, "rev-vdW-DF2": 1.07}, {"member": "26.2 per nm², or 3 for each (1×1) cell of the unreconstructed face", "note": "Bonds cut: 6 Ru–F. It had 4 of its 4 ligands, but by the net change it left 1 of those behind, and took 1 from other atoms. Its own record lists a doubt.", "r²SCAN+rVV10": 2.7, "RPBE": 0.35, "rev-vdW-DF2": 1.95}], "agreement": {"margin": 0.03, "all methods": {"on_each_member's_sign": {"agree": 4, "disagree": 1}, "on_each_pair's_order": {"agree": 10, "disagree": 0}}, "RPBE against r²SCAN+rVV10": {"on_each_member's_sign": {"agree": 4, "disagree": 1}, "on_each_pair's_order": {"agree": 10, "disagree": 0}, "mean_difference": -2.17, "mean_absolute_difference_as_percent_of_the_mean_size": 46.3, "mean_absolute_difference_in_changes_between_members_as_percent_of_their_mean_size": 18.1}, "rev-vdW-DF2 against r²SCAN+rVV10": {"on_each_member's_sign": {"agree": 5, "disagree": 0}, "on_each_pair's_order": {"agree": 10, "disagree": 0}, "mean_difference": -0.356, "mean_absolute_difference_as_percent_of_the_mean_size": 7.6, "mean_absolute_difference_in_changes_between_members_as_percent_of_their_mean_size": 7.7}}}, {"quantity": "the energy to take off RuF₅(g), in eV", "methods_and_checks": ["r²SCAN+rVV10. Each value is one local removal from the lowest structure that a search found, with ligands from within 5 Å. What stays behind was only relaxed, so a value is an upper bound, and can jump by several eV between members with the atom that was within reach and how well its hole heals. All the methods share those structures, so their agreement doesn't make such a jump a trend in etching. None has been checked against a measurement. RPBE and rev-vdW-DF2 are single points on the r²SCAN+rVV10 structures and lattice, and of those only rev-vdW-DF2 has dispersion. The cell keeps the untreated lattice, so a modified layer can be strained. Energies have no zero-point, thermal or spin–orbit terms, and none is a barrier."], "members": [{"member": "6.5 per nm², or 3/4 for each (1×1) cell of the unreconstructed face", "note": "Bonds cut: 8 Ru–Ru and 8 Ru–F. It had 2 of its 5 ligands, and took 3 from other atoms. Its own record lists a doubt.", "r²SCAN+rVV10": 8.45, "RPBE": 6.08, "rev-vdW-DF2": 7.92}, {"member": "8.7 per nm², or 1 for each (1×1) cell of the unreconstructed face", "note": "Bonds cut: 8 Ru–Ru and 8 Ru–F. It had 2 of its 5 ligands, and took 3 from other atoms. Its own record lists a doubt.", "r²SCAN+rVV10": 7.86, "RPBE": 5.22, "rev-vdW-DF2": 7.22}, {"member": "13.1 per nm², or 3/2 for each (1×1) cell of the unreconstructed face", "note": "Bonds cut: 8 Ru–Ru and 12 Ru–F. It had 3 of its 5 ligands, but by the net change it left 1 of those behind, and took 3 from other atoms. Its own record lists a doubt.", "r²SCAN+rVV10": 6.23, "RPBE": 2.96, "rev-vdW-DF2": 5.56}, {"member": "17.4 per nm², or 2 for each (1×1) cell of the unreconstructed face", "note": "Bonds cut: 3 Ru–F. It had 5 of its 5 ligands already. Its own record lists a doubt.", "r²SCAN+rVV10": 2.18, "RPBE": 0.08, "rev-vdW-DF2": 1.62}, {"member": "26.2 per nm², or 3 for each (1×1) cell of the unreconstructed face", "note": "Bonds cut: 7 Ru–F. It had 5 of its 5 ligands, but by the net change it left 2 of those behind, and took 2 from other atoms. Its own record lists a doubt.", "r²SCAN+rVV10": 2.93, "RPBE": 0.54, "rev-vdW-DF2": 2.08}], "agreement": {"margin": 0.03, "all methods": {"on_each_member's_sign": {"agree": 5, "disagree": 0}, "on_each_pair's_order": {"agree": 10, "disagree": 0}}, "RPBE against r²SCAN+rVV10": {"on_each_member's_sign": {"agree": 5, "disagree": 0}, "on_each_pair's_order": {"agree": 10, "disagree": 0}, "mean_difference": -2.55, "mean_absolute_difference_as_percent_of_the_mean_size": 46.2, "mean_absolute_difference_in_changes_between_members_as_percent_of_their_mean_size": 14.9}, "rev-vdW-DF2 against r²SCAN+rVV10": {"on_each_member's_sign": {"agree": 5, "disagree": 0}, "on_each_pair's_order": {"agree": 10, "disagree": 0}, "mean_difference": -0.65, "mean_absolute_difference_as_percent_of_the_mean_size": 11.8, "mean_absolute_difference_in_changes_between_members_as_percent_of_their_mean_size": 4.3}}}]}